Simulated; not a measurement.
{"formula": "Cu2HgGeS4", "space_group": "I-42m", "property": "barrier to an ion's migration", "of": {"ion": "Cu", "charge": 1, "mechanism": "vacancy", "path": "the easiest"}, "method": {"name": "HSE06 in a supercell, on paths from nudged elastic bands in the learned potential PET-MAD", "program": "The DFT code, with UPET 0.3.1 and ASE 3.30 for the paths", "known_error": "In our tests on 21 barriers of charged defects in insulators, nearly all of them vacancies, HSE06 missed the measured one by 0.16 eV on average and was too low in 17, where r²SCAN missed by 0.13 eV."}, "notes": ["The barrier is the least energy, above the lowest form of one isolated vacancy, at which the hops that were found join into an endless path. The energy to make the vacancy, its binding to other defects, and zero-point motion are left out.", "The supercell has 64 atoms and repeats every 11.0 Å, with the crystal's lattice held. The vacancy is made by removing Cu⁺, against a uniform background charge, so no polaron goes with it. The lattice is r²SCAN's, and HSE06's own could give another barrier. The potential has no notion of charge, so its own energies may be those of another charge.", "The potential's own values and the size corrections come from structures that the learned potential PET-MAD relaxed and DFT didn't. The potential was trained on r²SCAN, and has no notion of charge.", "Each energy has its own size correction, for the strain between the defect and its periodic copies, which the potential finds in a cell of 320 atoms.", "HSE06 samples the supercell's whole zone with a mesh of 9 k-points.", "The search follows a limited number of forms and hops, and can miss a lower path.", "Fixed settings of the search for hops, unless a run says otherwise: BFGS relaxes the defect's forms to 0.015 eV/Å or for 150 steps, whichever comes first. A band starts with 5 to 9 images between its ends, and has springs of 1 eV/Å² and the improved tangent. FIRE moves it to 0.3 eV/Å or for 25 steps, and then, with its top image climbing and looser limits for the others, to 0.04 eV/Å or for 80 steps. A band that passes a resting place is split there. A top image that hasn't settled is then moved on its own, by BFGS. A hop is given up if its ends relax to other places, if over 0.12 eV/Å is left on its top image, or if an atom jumps over 2.2 Å between images. In a larger cell BFGS relaxes each form and saddle to 0.01 eV/Å or for 110 steps, with a saddle kept from moving along its band. Any band still running 120 minutes into the search is stopped, and so is any relaxation at 180 minutes.", "Fixed settings of DFT's correction of a hop: it takes up to 10 quasi-Newton steps, which start from the potential's force constants and move no atom over 0.2 Å. They end once the next is predicted to change the energy by under 0.02 eV, or 0.06 after the last that is allowed, and that change is added. A saddle whose first forces reach 0.15 eV/Å (rms) is also tested by a step off it, if any step is left. HSE06 takes its own such steps after the semilocal functional's, from that one's geometry and force constants wherever it has settled the cell.", "The values leave out spin–orbit coupling.", "The remaining notes are on the crystal's structure and ground state.", "The ground state's two gaps alone don't show whether spin–orbit coupling has inverted the bands.", "r²SCAN puts Cu's and Ag's filled d levels too high, so such a compound's gap is typically 0.6 to 1.1 eV too narrow, and can close."], "structure": {"cell": {"a": 5.507, "c": 10.492}, "sites": [["Cu", "4d", 0, 0.5, 0.25], ["Hg", "2a", 0, 0, 0], ["Ge", "2b", 0, 0, 0.5], ["S", "8i", 0.2251, 0.2251, 0.365]], "relaxed_in": "r²SCAN", "starting_structure": "a measured one from the Crystallography Open Database"}, "values": {"barrier_eV": 1.06, "path_crosses_the_crystal": "in the ab plane", "hops_calculated_in_DFT": [{"between": "two Cu sites", "length_Å": 3.89, "direction": "along ⟨110⟩", "saddle_above_the_lowest_form_eV": 1.06}, {"between": "two Cu sites", "length_Å": 5.25, "direction": "along c", "saddle_above_the_lowest_form_eV": 1.11}], "neighbours_of_the_moving_ion": {"at_the_limiting_saddle": "3 S at 2.18 to 2.38 Å and 1 Ge at 2.75 Å", "nearest_other_atom_there": "Hg at 2.99 Å", "nearest_S_there_had_they_not_moved": "1.90 to 2.44 Å", "nearest_S_when_it_is_on_its_lattice_site": "4 at 2.30 Å"}, "size_correction_in_the_barrier_eV": -0.03, "by_the_learned_potential_alone": {"barrier_eV": 1.08, "energies_along_the_limiting_hop_without_size_correction_eV": [0.0, 0.17, 0.52, 0.97, 1.11, 0.97, 0.51, 0.17, 0.0], "limiting_hop_bows_by_Å": 0.8}}, "ground_state": {"method": "r²SCAN", "program": "dft", "energy_above_hull_meV_per_atom": 0, "magnetic_order": "none"}, "notes_on_the_results": {"notes": ["For comparison, r²SCAN by the DFT code puts the limiting saddle 1.06 eV above the same form of the vacancy, with the same correction for the cell's size, where HSE06 has 1.06. The semilocal functional's forces were already small for the vacancy and the saddle, which it left as the potential had relaxed them.", "On the vacancy as the potential had relaxed it, HSE06 found forces of 0.28 eV/Å (rms), and took 1 step, which moved atoms by up to 0.04 Å. On the saddle as the potential had relaxed it, HSE06 found forces of 0.28 eV/Å (rms), and took 1 step, which moved atoms by up to 0.12 Å.", "HSE06's barrier was sought only for the easiest path. In the semilocal functional, the easiest path takes 1.06 eV, and joining hops into one network in all three directions takes 1.13 eV, by a calculation that rests partly on structures which only the potential relaxed.", "In the supercell the potential has 1.11 eV for the saddle that limits its own easiest path, and on the same structures, with no atom moved, a second potential, PET-OMat, has 1.06 eV."]}, "run_times": {"this_property": ["HSE06 single point (8 atoms, 75 k-points): 18 s on 16 vCPUs (AMD EPYC).", "HSE06 single point, 12 runs (63 atoms, 9 k-points, charged cell): 81 s to 2.3 min each on 32 vCPUs (AMD EPYC), summing to 23 min.", "The learned potential PET-MAD, relaxations and nudged elastic bands for a vacancy's hops (63 atoms, at least 3 paths, minima and saddles relaxed again with 319 atoms): 2.9 min on 16 vCPUs (AMD EPYC).", "The learned potential PET-MAD, finite-difference Hessian to precondition DFT's steps, 3 runs (63 atoms): 31 to 34 s each on 4 vCPUs (Intel Xeon), summing to 96 s.", "r²SCAN single point, 4 runs (63 atoms, 9 k-points, charged cell): 18 to 31 s each on 16 vCPUs, summing to 1.8 min.", "Together these used 14 vCPU-hours."]}}